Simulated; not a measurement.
{"formula": "Ca3Au3Sn", "space_group": "C2/m", "property": "Mössbauer parameters", "of": {"nucleus": "119Sn"}, "method": {"name": "r²SCAN", "program": "dft", "known_error": "In our tests its isomer shifts missed 27 measured ones by 0.12 mm/s on average, and its splittings were typically a quarter off, and too large for tin(II)."}, "notes": ["The parameters are for atoms at rest. Velocities are for the γ ray of 23.87 keV. The splitting has the sign of eQVzz, for the excited level's tabulated quadrupole moment Q of −132 mb (Stone, IAEA, INDC(NDS)-0833, 2021).", "The isomer shift is against CaSnO₃ or SnO₂, from the density at the nucleus by a straight line that is fitted to the measured shifts of 27 sites. How well it ranks similar crystals hasn't been tested.", "Spin–orbit coupling is left out, which can move the gradients at and beside Au and Sn. In our tests it moved some heavy elements' by next to nothing, and Bi's in Bi₂Se₃ by over half."], "caution": "The crystal's structure or ground state is in some doubt; see the notes after the results.", "structure": {"cell": {"a": 11.366, "b": 4.392, "c": 15.009, "beta": 109.11}, "sites": [["Ca", "4i", 0.019, 0, 0.3836], ["Ca", "4i", 0.1105, 0, 0.9236], ["Ca", "4i", 0.2398, 0, 0.2243], ["Au", "4i", 0.3705, 0, 0.4573], ["Au", "4i", 0.3858, 0, 0.9245], ["Au", "4i", 0.486, 0, 0.7746], ["Sn", "4i", 0.2689, 0, 0.61]], "relaxed_in": "r²SCAN", "starting_structure": "a calculated one from the Alexandria database"}, "values": {"sites": {"Sn": {"isomer_shift_mm_per_s": 1.95, "quadrupole_splitting_mm_per_s": -0.94, "Vzz_1e21_V_per_m2": 11.3, "asymmetry": 0.12, "Vzz_axis": "at 77° to its shortest bond (to Au)"}}}, "ground_state": {"method": "r²SCAN", "program": "dft", "energy_above_hull_meV_per_atom": 76, "magnetic_order": "none"}, "notes_on_the_results": {"notes": ["By Löwdin's projections, Sn's valence shell holds 1.54 s and 3.29 p electrons, of which the p orbital along the axis of Vzz holds 1.02 electrons, and the two across it 1.13 each on average. These counts move charge from anions to cations, so they compare only between sites with like neighbours, and to about 0.03 electron. In our tests an imbalance of under 0.2 electron followed the gradient poorly. In a few test crystals an s electron was worth about +3.6 mm/s of shift, and a p electron −0.4.", "The remaining notes are on the crystal's structure and ground state.", "The crystal lies 76 meV per atom above another structure of this formula, one built by analogy with a form of Ca₃Au₃In, in space group Pnma."]}, "run_times": {"this_property": ["r²SCAN single point with electric field gradients, 2 runs (14 atoms): 25 s (288 k-points) and 49 s (576 k-points) on 16 vCPUs (Intel Xeon).", "r²SCAN single point (14 atoms, 288 k-points): 38 s on 16 vCPUs (Intel Xeon).", "Together these used 30 vCPU-minutes."]}}